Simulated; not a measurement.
{"formula": "Y3Au3Al8", "space_group": "C2/m", "property": "plasma frequency and Fermi velocity", "method": {"name": "r²SCAN", "program": "The DFT code and BoltzTraP2 26.3.1", "known_error": "In our tests on 28 metals, its plasma frequencies missed the measured ones by 13% in the median and were mostly too high, most of all in the magnets Fe and FeSn, at 1.7 and 2.6 times the measured."}, "notes": ["BoltzTraP2 interpolated the bands from 1690 irreducible k-points. The sums over the Fermi surface are at 300 K, without spin–orbit coupling. The plasma frequency is Drude's, unscreened. All electrons are taken to have one mean free path λ, which isn't calculated. Correlations that make electrons heavier are left out."], "values": {"plasma_frequency_eV": 3.29, "rms_fermi_velocity_1e5_m_per_s": 4.1, "resistivity_times_mean_free_path_1e-16_ohm_m2": 20.3, "lowest_plasma_frequency_eV": 2.82, "highest_plasma_frequency_eV": 3.56, "resistivity_times_mean_free_path_along_best_axis_1e-16_ohm_m2": 17.7, "resistivity_times_mean_free_path_along_worst_axis_1e-16_ohm_m2": 26.6}, "structure": {"cell": {"a": 15.878, "b": 4.347, "c": 9.658, "beta": 127.07}, "sites": [["Y", "2a", 0, 0, 0], ["Y", "4i", 0.2984, 0, 0.299], ["Au", "2c", 0, 0, 0.5], ["Au", "4i", 0.3478, 0, 0.71], ["Al", "4i", 0.1388, 0, 0.8575], ["Al", "4i", 0.1466, 0, 0.4273], ["Al", "4i", 0.3418, 0, 0.9681], ["Al", "4i", 0.4989, 0, 0.3088]], "relaxed_in": "r²SCAN", "starting_structure": "a calculated one from the Alexandria database"}, "ground_state": {"method": "r²SCAN", "program": "dft", "energy_above_hull_meV_per_atom": 50, "magnetic_order": "none"}, "notes_on_the_results": {"notes": ["The plasma frequency is 3.56 eV along c, 3.44 along b and 2.82 normal to the bc plane, with a root mean square of 3.29. On their own k-mesh, these sums have 0.47 states per eV and atom at the Fermi level.", "The resistivity times λ is 17.7 × 10⁻¹⁶ Ω m² at 2° from c, 18.6 along b and 26.6 at 2° from the normal to the bc plane, with a harmonic mean of 20.3."]}, "run_times": {"this_property": ["r²SCAN single point with band energies, 8 runs (14 atoms, 160 k-points): from 10 s (bands at 85 k-points) to 32 s (bands at 845 k-points) on 16 vCPUs (AMD EPYC), summing to 2.7 min.", "BoltzTraP2, band interpolation and Boltzmann transport, 4 runs (14 atoms, 7 bands): from 3 s (85 irreducible k-points) to 14 s (1,690 irreducible k-points) on 4 vCPUs (AMD EPYC), summing to 25 s.", "Together these used 45 vCPU-minutes."]}}